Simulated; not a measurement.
{"formula": "Zr4Pd2O", "space_group": "Fd-3m", "property": "surface energy and work function", "of": {"face": "(1 0 0)", "terminations": ["half a plane of Zr, with Zr at 0.86 Å beneath it as cut", "half a plane of Zr, with Zr at 0.86 Å beneath it as cut"]}, "method": {"name": "r²SCAN on a slab", "program": "dft", "known_error": "In our r²SCAN tests on four faces of Fe and Ni, work functions were 0.25 to 1.0 eV too low, and Fe's mean surface energy matched measurement; other magnets' are untested."}, "notes": ["The slab was started in the crystal's magnetic order, and no other was tried at the face.", "The surface stress is rough: in our test on one face of a metal, it went from 0.8 to 1.9 N/m with the mesh and the thickness.", "The cut leaves half of one plane on each side, and a face that ends in a whole plane can have very different values.", "The cut breaks 28.2 Zr–Zr (3.21 to 3.35 Å), 20.5 Zr–Pd (2.76 to 3.27 Å), 5.1 Pd–Pd (3.20 Å) and 5.1 Zr–O (2.32 Å) bonds per nm², for the two new faces together.", "The slab's two sides end in the same planes, but their atoms may lie differently, so its energy and stress are their means, and any pair of numbers has one for each.", "The slab is bare and stoichiometric. A learned potential (PET-OMat) chose its cut and starting positions, from which r²SCAN relaxed it, with its middle held. A reconstruction may have been missed, and no other thickness was tried."], "caution": "The crystal's structure or ground state is in some doubt; see the notes after the results.", "values": {"mean_surface_energy_J_per_m2": 1.97, "work_function_eV": [3.46, 3.29], "mean_tensile_surface_stress_averaged_over_directions_N_per_m": 1.2, "outer_atoms_move_out_from_slab_middle_A": [{"Zr": -0.27}, {"Zr": -0.23}]}, "structure": {"origin_choice": 2, "cell": {"a": 12.502}, "sites": [["Zr", "16c", 0, 0, 0], ["Zr", "48f", 0.4435, 0.125, 0.125], ["Pd", "32e", 0.2156, 0.2156, 0.2156], ["O", "16d", 0.5, 0.5, 0.5]], "relaxed_in": "r²SCAN", "starting_structure": "a measured one from the Crystallography Open Database", "slab": {"atoms": 56, "thickness_A": 12.5, "surface_cell": {"a": 8.84, "b": 8.84, "gamma": 90.0}}}, "ground_state": {"method": "r²SCAN", "program": "dft", "energy_above_hull_meV_per_atom": 3, "magnetic_order": "ferromagnetic", "kind_of_order_is_decided_in_this_method": false}, "notes_on_the_results": {"notes": ["Another cut of this face gives 1.87 J/m², as the mean of its two sides.", "The remaining notes are on the crystal's structure and ground state.", "The magnetic order is undecided, since the lowest states are too close to rank with confidence. DFT often gives a metal weak moments that the real one lacks, so this one's may not be real."]}, "run_times": {"this_property": ["The learned potential PET-OMat, first guess at the structure, which DFT may not use (28 atoms): 11 s on 4 vCPUs (Intel Xeon).", "The learned potential PET-OMat, screening and relaxations of candidate slabs, 3 runs (at most 96 atoms): from 67 s to 1.7 min (both of those: 1 face) on 16 vCPUs, summing to 4.1 min.", "r²SCAN relaxation in a fixed cell (56 atoms, 25 k-points, spin-polarised, cell with vacuum, 6 steps): 5.5 min on 16 vCPUs (AMD EPYC).", "r²SCAN relaxation in a fixed cell (56 atoms, 25 k-points, spin-polarised, cell with vacuum, 6 steps): 10 s on one H100 GPU.", "r²SCAN single point, 5 runs (spin-polarised): from 2.0 min (28 atoms, 441 k-points) to 4.3 min (28 atoms, 525 k-points) on 16 vCPUs, summing to 19 min.", "r²SCAN relaxation in a fixed cell, 4 runs (spin-polarised, cell with vacuum): from 7.3 min (56 atoms, 25 k-points, 7 steps) to 19 min (56 atoms, 25 k-points, 11 steps) on 16 vCPUs (AMD EPYC), summing to 54 min.", "r²SCAN single point, 4 runs (spin-polarised, cell with vacuum): from 5.3 min (56 atoms, 49 k-points) to 35 min (84 atoms, 35 k-points) on 16 vCPUs (AMD EPYC), summing to 60 min.", "Together these used 38 vCPU-hours and 10 s of an H100.", "These runs were for 6 cuts of its faces together."]}}